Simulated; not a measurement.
{"material": "amorphous SiO₂/largely crystalline HfO₂ with an oxide layer of 75% Sc and 25% La", "family": "dipole layers between amorphous silica and largely crystalline hafnia", "design": {"dopant": "La", "codopant": "Sc", "share": 75}, "added_cations_1e14_per_cm2": {"La": 1.81, "Sc": 5.44}, "method": "Learned potentials made this structure. NEP89 quenched the two films, and PET-MAD relaxed them, and then, with every mass set to 25 u, melted the middle of the stack at 5000 K, held it at 3200 K for 4.5 ps, cooled it to 1400 K in 9 ps and then to 100 K, and relaxed it. r²SCAN at 500 eV (PAW, Γ point, dipole correction) then relaxed it for up to 12 steps, towards 0.12 eV/Å. Atoms tagged 0 stayed where the potentials put them, and those tagged 2 moved as one body. The undoped stacks' and crystalline oxides' values were calculated beforehand in the DFT code, with the same PAW files. A threshold shift is the vacuum step of a blank, which is the same stack with a layer of HfO₂, less this stack's.", "check_against_measurements": "This method missed its check: for six elements, differences between mean shifts were 0.32 V off, where 0.25 was allowed and predicting no change gives 0.44. That supports a large change's direction, and not its size. The other quantities are unchecked. Measured with Sc alone, in other stacks: −0.05 V for a whole film of its oxide, with fixed charge taken out (Adachi et al., ECS Transactions 11(4), 157, 2007).", "limits": "There is no silicon channel, gate metal or fixed charge, and the layer was put at the interface by hand. The potentials have no explicit long-range electrostatics. PET-MAD's energies favour large dipoles more than r²SCAN's do, so it probably exaggerates differences between layers. The slab's free faces can set its gap. The melt's height is fixed by an assumed volume for each oxide, which the added thickness mostly repeats.", "note": "This is one small glass. Its step scatters from glass to glass by 0.6 to 1.2 V, depending on the layer, so only the mean of many is a prediction. A state's shares are as the DFT code divides it among the atoms, and another division would give other shares.", "zero_of_the_shifts": "The blank only adds HfO₂ to HfO₂, which should shift nothing, yet its vacuum step lies 0.26 ± 0.05 V from that of the stack with no layer, for an unknown cause. So the zero of these shifts is unsure by about that much, and those from the blank were mostly more negative than the measured ones.", "threshold_shift_of_all_cells_V": {"mean": -0.344, "standard_error": 0.061, "cells": 128, "mean_from_the_stack_with_no_layer": -0.079}, "r2SCAN": {"vacuum_step_hafnia_less_silica_eV": -0.789, "slab_gap_eV": 4.262, "highest_filled_state_shares": {"Si": 0.0, "O": 0.96, "Hf": 0.04, "Sc": 0.0, "La": 0.0}, "lowest_empty_state_shares": {"Si": 0.01, "O": 0.35, "Hf": 0.2, "Sc": 0.42, "La": 0.02}, "threshold_shift_V": -1.043, "largest_force_left_eV_per_angstrom": 0.027, "dopants": {"La": {"effective_coordination_number": 6.15, "oxygen_bond_angstrom": 2.468, "share_of_its_oxygens_on_Si": 0.57, "share_of_its_oxygens_on_Hf": 0.36}, "Sc": {"effective_coordination_number": 5.07, "oxygen_bond_angstrom": 2.086, "share_of_its_oxygens_on_Si": 0.46, "share_of_its_oxygens_on_Hf": 0.58}}, "Si_O_Si_bridges": 41, "oxygens_on_one_Si": 14, "O_O_bonds": 0}, "structure_from_the_learned_potentials": {"cell_angstrom": [10.5, 10.5, 29.0], "elements": "Si O O O O Si O Si O O O O O O O O Si O O O O Si Si O Si Si Si Si O O O O O O O O O Si O O O Si Si O O O Si O Si Si Si Si O O Si O O O O O O O Si Si O O Si Si O Si O O Hf O O O Hf O O Hf O Hf Hf Hf O O O Hf Hf Hf O O O O O O O O O O O Hf O Hf Hf O O O Hf Hf O Hf O Hf O O O O O Hf Hf O O O O O Hf O O O O Hf Hf O Hf O O O O O O O Hf Hf O O O Sc O Sc Sc O O O O Sc La Sc O O O Sc La O", "tags": "11111001100110100000000001110111011111111100100110011011011010110000000121211111112121121212121212212222112111111121222221222111221221112222122211111111111111111111", "positions_angstrom": [[2.587, 0.316, 11.071], [7.18, 6.47, 11.603], [8.571, 1.999, 13.994], [3.03, 10.187, 12.474], [4.094, 0.249, 10.361], [8.188, 0.898, 6.858], [1.486, 5.811, 5.209], [3.213, 2.054, 14.693], [9.892, 6.131, 11.441], [5.612, 6.841, 7.205], [10.018, 4.666, 8.468], [9.46, 1.754, 11.635], [9.834, 3.699, 15.687], [2.063, 1.444, 7.829], [8.852, 9.08, 10.531], [3.98, 1.221, 5.88], [5.26, 0.381, 6.451], [0.76, 6.857, 7.524], [5.217, 0.581, 8.051], [10.128, 4.132, 5.962], [8.543, 2.496, 7.184], [6.962, 6.324, 8.004], [1.515, 7.2, 6.118], [6.756, 0.891, 6.046], [4.861, 9.972, 9.16], [3.408, 6.593, 12.657], [0.328, 2.288, 10.979], [8.194, 1.366, 12.568], [9.312, 0.175, 5.883], [3.622, 3.024, 13.4], [4.51, 6.736, 11.405], [5.479, 4.393, 11.807], [3.102, 7.544, 6.332], [0.272, 9.496, 12.649], [1.86, 1.171, 14.557], [1.782, 1.689, 11.415], [6.28, 9.443, 9.853], [0.822, 5.423, 11.241], [1.638, 10.202, 9.902], [0.082, 1.811, 9.423], [6.247, 5.659, 9.392], [9.755, 4.805, 16.811], [1.259, 4.335, 5.922], [4.125, 8.691, 8.466], [1.968, 5.967, 12.256], [7.865, 5.227, 7.138], [2.407, 1.551, 6.198], [8.832, 7.794, 13.018], [8.584, 6.288, 12.428], [0.943, 5.465, 8.345], [9.067, 4.085, 7.217], [7.807, 9.158, 9.252], [4.534, 1.071, 14.766], [0.387, 9.993, 7.748], [9.28, 9.13, 12.174], [0.53, 3.844, 11.287], [1.448, 0.438, 5.502], [8.201, 10.221, 12.763], [5.82, 6.303, 16.142], [7.754, 7.709, 8.437], [1.49, 5.777, 9.806], [8.077, 10.421, 8.203], [5.847, 5.796, 10.994], [4.836, 4.12, 13.3], [0.643, 8.482, 5.565], [5.111, 9.277, 6.126], [0.287, 9.986, 6.125], [4.492, 8.036, 7.01], [2.027, 2.975, 5.465], [0.948, 0.635, 8.749], [1.867, 4.512, 7.425], [5.794, 3.886, 14.577], [8.525, 9.699, 22.253], [8.729, 4.387, 18.094], [4.644, 9.692, 23.739], [6.036, 4.358, 17.842], [10.258, 0.978, 19.636], [6.01, 8.293, 17.871], [0.58, 9.452, 15.801], [2.266, 6.269, 18.295], [5.987, 6.26, 19.505], [4.769, 8.078, 19.654], [0.69, 0.937, 23.35], [1.847, 9.572, 17.554], [7.41, 0.95, 21.97], [8.856, 6.159, 20.175], [0.759, 9.692, 19.426], [5.942, 0.945, 23.363], [6.982, 6.398, 17.739], [3.282, 6.183, 22.259], [6.105, 9.691, 19.96], [1.835, 9.685, 23.777], [7.609, 2.536, 16.392], [4.644, 6.186, 23.74], [3.543, 6.177, 20.064], [1.837, 6.182, 23.777], [0.972, 1.053, 17.657], [7.09, 6.198, 23.791], [1.84, 2.684, 23.776], [0.862, 6.21, 19.856], [4.694, 4.442, 21.775], [0.693, 7.936, 23.354], [4.691, 0.94, 21.778], [0.692, 4.435, 23.353], [2.433, 2.476, 18.179], [3.477, 2.544, 19.994], [4.648, 2.694, 23.732], [3.39, 4.391, 18.221], [7.431, 2.661, 18.334], [10.093, 7.861, 19.667], [8.389, 9.671, 16.467], [4.856, 0.829, 19.672], [8.788, 1.021, 18.281], [10.091, 4.532, 19.715], [9.937, 0.949, 21.766], [5.979, 2.668, 19.787], [9.942, 7.944, 21.77], [4.695, 7.935, 21.781], [9.895, 9.699, 23.724], [5.941, 4.445, 23.365], [8.528, 6.198, 22.259], [3.176, 8.099, 18.356], [7.413, 7.947, 21.973], [7.09, 2.696, 23.785], [7.087, 9.696, 23.782], [8.564, 7.842, 18.244], [4.886, 4.462, 19.648], [3.607, 9.745, 20.224], [2.164, 0.935, 21.962], [9.896, 6.193, 23.732], [8.802, 2.779, 20.117], [8.526, 2.699, 22.254], [3.28, 9.686, 22.26], [8.819, 9.676, 20.103], [7.542, 9.711, 18.437], [0.637, 4.906, 17.675], [9.939, 4.447, 21.769], [2.168, 7.934, 21.969], [7.412, 4.452, 21.974], [2.164, 4.434, 21.964], [0.838, 2.789, 19.498], [9.898, 2.695, 23.726], [5.943, 7.942, 23.368], [3.28, 2.687, 22.255], [4.142, 5.571, 13.72], [8.442, 5.124, 13.479], [8.941, 6.145, 16.322], [7.868, 3.7, 14.739], [3.17, 2.931, 16.103], [4.312, 7.612, 15.419], [4.965, 10.427, 16.314], [5.623, 9.146, 14.928], [3.218, 7.885, 13.614], [6.168, 0.765, 17.932], [0.686, 7.754, 17.744], [9.591, 8.133, 16.381], [5.468, 10.238, 12.882], [1.793, 9.672, 14.034], [3.522, 0.726, 17.996], [6.659, 1.607, 12.212], [3.229, 9.32, 16.012], [4.53, 4.668, 16.331], [9.681, 1.15, 15.908], [3.178, 6.188, 16.404]]}, "structure_after_r2SCAN": {"cell_angstrom": [10.5, 10.5, 29.0], "elements": "Si O O O O Si O Si O O O O O O O O Si O O O O Si Si O Si Si Si Si O O O O O O O O O Si O O O Si Si O O O Si O Si Si Si Si O O Si O O O O O O O Si Si O O Si Si O Si O O Hf O O O Hf O O Hf O Hf Hf Hf O O O Hf Hf Hf O O O O O O O O O O O Hf O Hf Hf O O O Hf Hf O Hf O Hf O O O O O Hf Hf O O O O O Hf O O O O Hf Hf O Hf O O O O O O O Hf Hf O O O Sc O Sc Sc O O O O Sc La Sc O O O Sc La O", "tags": "11111001100110100000000001110111011111111100100110011011011010110000000121211111112121121212121212212222112111111121222221222111221221112222122211111111111111111111", "positions_angstrom": [[2.575, 0.363, 11.032], [7.077, 6.576, 11.535], [8.583, 2.065, 13.773], [3.043, 10.228, 12.409], [4.072, 0.278, 10.311], [8.188, 0.898, 6.858], [1.486, 5.811, 5.209], [3.231, 2.034, 14.498], [9.814, 6.18, 11.287], [5.612, 6.841, 7.205], [10.018, 4.666, 8.468], [9.471, 1.647, 11.465], [9.914, 3.703, 15.425], [2.063, 1.444, 7.829], [8.858, 9.082, 10.498], [3.98, 1.221, 5.88], [5.26, 0.381, 6.451], [0.76, 6.857, 7.524], [5.217, 0.581, 8.051], [10.128, 4.132, 5.962], [8.543, 2.496, 7.184], [6.962, 6.324, 8.004], [1.515, 7.2, 6.118], [6.756, 0.891, 6.046], [4.861, 9.972, 9.16], [3.36, 6.525, 12.542], [0.311, 2.314, 10.894], [8.195, 1.347, 12.403], [9.312, 0.175, 5.883], [3.63, 2.966, 13.177], [4.407, 6.636, 11.247], [5.523, 4.351, 11.664], [3.102, 7.544, 6.332], [0.295, 9.46, 12.592], [1.866, 1.171, 14.414], [1.791, 1.758, 11.317], [6.273, 9.44, 9.857], [0.74, 5.432, 11.207], [1.61, 10.202, 9.907], [0.099, 1.866, 9.328], [6.258, 5.621, 9.339], [9.851, 4.81, 16.549], [1.259, 4.335, 5.922], [4.125, 8.691, 8.466], [1.866, 5.955, 12.255], [7.865, 5.227, 7.138], [2.407, 1.551, 6.198], [8.821, 7.794, 12.958], [8.515, 6.333, 12.295], [0.943, 5.465, 8.345], [9.067, 4.085, 7.217], [7.805, 9.158, 9.241], [4.554, 1.06, 14.576], [0.387, 9.993, 7.748], [9.298, 9.128, 12.131], [0.406, 3.86, 11.283], [1.448, 0.438, 5.502], [8.233, 10.224, 12.731], [5.908, 6.29, 15.862], [7.754, 7.709, 8.437], [1.494, 5.745, 9.805], [8.077, 10.421, 8.203], [5.808, 5.785, 10.906], [4.846, 4.053, 13.124], [0.643, 8.482, 5.565], [5.111, 9.277, 6.126], [0.287, 9.986, 6.125], [4.492, 8.036, 7.01], [2.027, 2.975, 5.465], [0.948, 0.635, 8.749], [1.867, 4.512, 7.425], [5.799, 3.82, 14.397], [8.672, 9.705, 21.983], [8.85, 4.37, 17.832], [4.791, 9.698, 23.469], [6.147, 4.367, 17.58], [10.368, 0.989, 19.368], [6.078, 8.305, 17.582], [0.635, 9.471, 15.629], [2.366, 6.275, 18.055], [6.101, 6.275, 19.226], [4.881, 8.083, 19.386], [0.837, 0.943, 23.08], [1.926, 9.576, 17.357], [7.557, 0.956, 21.7], [8.968, 6.16, 19.893], [0.869, 9.687, 19.199], [6.089, 0.951, 23.093], [7.071, 6.415, 17.459], [3.429, 6.189, 21.989], [6.223, 9.688, 19.69], [1.982, 9.691, 23.507], [7.703, 2.507, 16.167], [4.791, 6.192, 23.471], [3.669, 6.185, 19.802], [1.984, 6.188, 23.508], [1.065, 1.056, 17.448], [7.237, 6.204, 23.521], [1.986, 2.689, 23.507], [0.978, 6.207, 19.616], [4.841, 4.448, 21.506], [0.84, 7.941, 23.084], [4.838, 0.946, 21.508], [0.838, 4.441, 23.083], [2.537, 2.482, 17.939], [3.591, 2.54, 19.73], [4.794, 2.7, 23.462], [3.49, 4.397, 17.978], [7.541, 2.664, 18.102], [10.192, 7.854, 19.4], [8.459, 9.67, 16.202], [4.968, 0.836, 19.412], [8.892, 1.015, 18.019], [10.214, 4.539, 19.45], [10.084, 0.955, 21.496], [6.088, 2.681, 19.536], [10.089, 7.95, 21.5], [4.842, 7.94, 21.511], [10.042, 9.704, 23.454], [6.088, 4.451, 23.095], [8.675, 6.204, 21.989], [3.274, 8.101, 18.103], [7.56, 7.952, 21.703], [7.237, 2.702, 23.515], [7.234, 9.702, 23.512], [8.643, 7.848, 17.978], [5.005, 4.476, 19.381], [3.724, 9.758, 19.945], [2.311, 0.941, 21.692], [10.043, 6.199, 23.462], [8.923, 2.773, 19.849], [8.673, 2.705, 21.984], [3.427, 9.692, 21.99], [8.939, 9.681, 19.828], [7.649, 9.719, 18.172], [0.735, 4.943, 17.401], [10.086, 4.453, 21.5], [2.315, 7.939, 21.699], [7.559, 4.458, 21.705], [2.311, 4.44, 21.694], [0.949, 2.819, 19.239], [10.045, 2.701, 23.456], [6.09, 7.948, 23.098], [3.427, 2.692, 21.985], [4.126, 5.485, 13.56], [8.383, 5.125, 13.282], [9.012, 6.137, 16.066], [7.888, 3.716, 14.575], [3.222, 2.945, 15.88], [4.402, 7.621, 15.234], [5.026, 10.434, 16.123], [5.679, 9.155, 14.726], [3.271, 7.854, 13.451], [6.267, 0.778, 17.686], [0.774, 7.752, 17.505], [9.66, 8.137, 16.118], [5.496, 10.216, 12.708], [1.872, 9.632, 13.957], [3.626, 0.727, 17.728], [6.678, 1.556, 11.979], [3.267, 9.319, 15.769], [4.599, 4.669, 16.09], [9.766, 1.154, 15.648], [3.262, 6.194, 16.174]]}, "run_times": ["melt and quench of 2 cells with the learned potential PET-MAD, 64 runs (164 atoms): 1,986 to 5,424 s each on 4 vCPUs (AMD EPYC, Intel Xeon).", "r²SCAN relaxation, 128 runs (164 atoms): 110 to 802 s each on 16 vCPUs (AMD EPYC, Intel Xeon).", "HSE06 single point, 4 runs (164 atoms): 373 to 626 s each on 16 vCPUs (AMD EPYC, Intel Xeon)."]}